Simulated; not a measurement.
{"formula": "Ni", "space_group": "Fm-3m", "property": "phonon spectrum", "method": {"name": "harmonic phonons by finite displacements in r²SCAN", "program": "The DFT code for the forces and phonopy 4.13 for the interpolation, with our own scripts for the force constants and sums", "known_error": "In our tests on crystals that r²SCAN makes magnetic metals, the highest optical frequency at Γ, without any longitudinal shift, was typically 4% from the measured one and at worst 19% (12 crystals), but it gave a stable ferromagnet (hcp Co) a large imaginary mode in two programs."}, "notes": ["The force constants are from frozen waves at 8 distinct wavevectors, on a superlattice that is at least 9 Å across.", "The electrons are smeared by 0.15 eV, which weakens any anomaly that comes from the Fermi surface.", "On a superlattice under 10 Å across the displacements may be off by 5% or more, since it has few of the long waves on which they rest.", "The sums over the modes are given whether or not the crystal survives to each temperature, and leave out anharmonicity, thermal expansion, the electrons' part and the spins' part.", "The k-points can move a metal's low modes far: in our tests a denser mesh raised one by half in one metal, and made a large imaginary one real in another.", "The spectrum is that of this magnetic state, and weak moments that the real metal lacks could hide an instability.", "An instability that the Fermi surface causes between the calculated wavevectors could be missed, as could a weak one to a uniform strain.", "The Debye temperature is that of a Debye spectrum with the same mean frequency, and can lie far from the usual one, which rests on the sound waves.", "The dispersion's lines are in the reciprocal axes of the conventional cell, and run from Γ up to the wave that doubles the primitive cell. A point with * is interpolated, which is least sure for the lowest branches, and can make a real mode imaginary. On a superlattice under 10 Å across, a low mode with * can be off by half or more, as one was in our test of HfVGe.", "The remaining notes are on the crystal's structure and ground state.", "r²SCAN can give a metal moments that are too large, or that the real one lacks, and can choose the wrong order."], "caution": "The crystal's structure or ground state is in some doubt; see the notes after the results.", "structure": {"cell": {"a": 3.478}, "sites": [["Ni", "4a", 0, 0, 0]], "relaxed_in": "r²SCAN", "starting_structure": "a measured one from the Crystallography Open Database"}, "values": {"has_imaginary_modes": false, "highest_frequency_cm-1": 304, "frequencies_at_zone_boundary_cm-1": {"L": [159, 159, 304], "X": [222, 222, 301]}, "dispersion_cm-1": {"(ζ, 0, 0)": {"ζ = 0": [0, 0, 0], "ζ = 1/4*": [84, 84, 136], "ζ = 1/2": [158, 158, 237], "ζ = 3/4*": [204, 204, 287], "ζ = 1": [222, 222, 301]}, "(ζ, ζ, 0)": {"ζ = 0": [0, 0, 0], "ζ = 1/4*": [83, 114, 194], "ζ = 1/2": [159, 205, 271], "ζ = 3/4*": [209, 240, 271], "ζ = 1": [222, 222, 301]}, "(ζ, ζ, ζ)": {"ζ = 0": [0, 0, 0], "ζ = 1/8*": [58, 58, 131], "ζ = 1/4": [109, 109, 231], "ζ = 3/8*": [145, 145, 287], "ζ = 1/2": [159, 159, 304]}}, "density_of_states": {"bin_width_cm-1": 20, "percent_of_modes": [0, 0, 0, 1, 2, 3, 4, 8, 12, 14, 15, 9, 5, 15, 11, 0]}, "mean_frequency_cm-1": 209, "debye_temperature_of_the_mean_frequency_K": 401, "widest_gap_cm-1": 0, "zero_point_energy_meV_per_atom": 38.8, "vibrational_free_energy_meV_per_atom": {"50 K": 39, "100 K": 37, "200 K": 24, "298 K": 1, "600 K": -112, "1000 K": -321}, "vibrational_entropy_J_per_K_mol_atoms": {"50 K": 1.1, "100 K": 6.4, "200 K": 18.2, "298 K": 26.9, "600 K": 43.6, "1000 K": 56.1}, "isochoric_heat_capacity_J_per_K_mol_atoms": {"50 K": 3.4, "100 K": 12.6, "200 K": 20.6, "298 K": 22.8, "600 K": 24.4, "1000 K": 24.7}, "isochoric_specific_heat_at_298_K_J_per_g_K": 0.389, "mean_on_site_force_constant_N_per_m": {"Ni": 162}, "rms_displacement_along_one_axis_at_298_K_Å": {"Ni": 0.066}, "rms_displacement_along_one_axis_at_0_K_Å": {"Ni": 0.039}}, "measured": ["The measured heat capacity is 26.1 J/(K·mol of atoms), at 298.15 K (quoted by the CRC Handbook of Chemistry and Physics, 2000).", "The measured standard entropy is 29.9 J/(K·mol of atoms), at 298.15 K (quoted by the CRC Handbook of Chemistry and Physics, 2000).", "A measured heat capacity is at constant pressure, and so tends to lie above one at constant volume. It also includes any share of the spins and of the conduction electrons.", "A measured entropy includes any share of the spins and of the conduction electrons, and what expansion adds, which a value at a fixed volume leaves out.", "Measured: Debye temperature 477 K (compiled low-temperature limit).", "Measured: Debye temperature 440 K (calorimetric, low-temperature limit).", "Measured: Debye temperature 450 K (low-temperature value).", "Measured: heat capacity 26.1 J/(mol K) (fcc, 298 K).", "Measured: heat capacity 26.1 J/(mol K), or 26.1 J/(K·mol of atoms) (at STP).", "Measured: heat capacity 25.8 J/(mol K), or 25.8 J/(K·mol of atoms) (fcc, 293 K).", "Measured: standard entropy 29.9 J/(mol K) (fcc, 298 K).", "Measured: standard entropy 30 J/(mol K) (cubic, 298 K).", "Measured: standard entropy 7.2 cal/(mol K), or 30.1 J/(K·mol of atoms) (298 K, heat capacity integration)."], "ground_state": {"method": "r²SCAN", "program": "dft", "energy_above_hull_meV_per_atom": 0, "magnetic_order": "ferromagnetic"}, "notes_on_the_results": {"notes": ["The zone's boundary is listed only where a wave doubles the cell. The softest mode there moves the atoms mostly across the wavevector.", "The spectrum has no gap wider than 6 cm⁻¹.", "The forces are those of its calculated ferromagnetic order at 0 K.", "The remaining notes are on the crystal's structure and ground state.", "Only estimates put some other structures of this formula higher, so one may still be lower. They rest partly on a stored DFT result in the DFT code's r²SCAN, and partly on a structure that a learned potential relaxed, and DFT didn't."]}, "run_times": {"this_property": ["r²SCAN single point, 3 runs (1 atom, 28×28×28 k-mesh, spin-polarised): 8 to 10 s each on 4 vCPUs, summing to 28 s.", "r²SCAN single point, 7 runs (spin-polarised): from 58 s (2 atoms, 10,976 k-points) to 6.2 min (4 atoms, 5,488 k-points) on 16 vCPUs, summing to 25 min.", "phonopy, phonon spectrum and thermal properties from given force constants (1 atom): 3 s on 4 vCPUs (AMD EPYC).", "phonopy, phonon density of states from given force constants (1 atom): 2 s on 4 vCPUs (AMD EPYC).", "phonopy, phonon dispersion from given force constants (1 atom): 2 s on 4 vCPUs (AMD EPYC).", "Together these used 6.6 vCPU-hours."]}}